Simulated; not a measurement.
{"formula": "Na14Cd2O9", "space_group": "P-3", "property": "point defect", "of": {"defect": "Mg on Na's site", "site": ["Na", "6g", 0.0411, 0.3583, 0.0922]}, "method": {"name": "r²SCAN supercell at one k-point, searched from several starting structures in PBEsol, corrected for its size, and set against HSE06's band edges", "program": "VASP 6.6.1, with our DFT code for the band edges and the permittivity, and pydefect 0.10.1 for the correction"}, "notes": ["Charges from +1 to −1 were calculated, in a supercell of 75 atoms whose images lie 11.5 Å apart. There, at one mean-value k-point, away from Γ, VASP relaxed twelve defect structures with PBEsol, and then, with r²SCAN, the best at each charge that the defect held. A relaxation stops, often at its first step in the second functional, once it is predicted to gain under 4 meV more in the first or 8 meV in the second, and that gain is counted. One that runs out of steps may have up to 50 meV left. The size correction (after Kumagai and Oba) uses a static permittivity of 6.6 to 7.7 by axis. Of three sites it is on the one that is lowest at a charge of +1, by 0.00 and 0.09 eV in PBEsol. Its other charges were started only there, and on another site its levels may differ.", "The remaining notes are on the crystal's structure and ground state.", "The gap of an oxide of Zn, Cd, In or tetravalent Sn in r²SCAN is often half the real one."], "caution": "Some of these results are doubtful; see the notes after them.", "values": {"host_band_gap_eV": 2.89, "stable_charges": [1, 0], "transition_levels": [{"charges": "+1/0", "above_valence_band_eV": 2.79, "below_conduction_band_eV": 0.09, "kind": "shallow donor"}], "formation_energy_with_fermi_level_at_valence_band_top_eV": {"+1": -1.31, "0": 1.48}, "formation_energy_with_fermi_level_in_mid_gap_eV": 0.13, "growth_for_these_energies": {"favours_the_defect": "most", "chemical_potentials_from_elements_at_0_K_eV": {"Mg": -3.09, "Na": -0.61}, "in_equilibrium_with": ["solid Na₂O from the Materials Project", "solid Na₆CdO₄ from Alexandria", "solid Na₂Cd₁₁ from the Materials Project", "solid MgO from the Materials Project"]}}, "structure": {"cell": {"a": 6.728, "c": 9.374}, "sites": [["Na", "2c", 0, 0, 0.2539], ["Na", "6g", 0.0411, 0.3583, 0.0922], ["Na", "6g", 0.0609, 0.6867, 0.4094], ["Cd", "2d", "1/3", "2/3", 0.7403], ["O", "1a", 0, 0, 0], ["O", "2d", "1/3", "2/3", 0.9753], ["O", "6g", 0.0388, 0.6947, 0.6598]], "relaxed_in": "r²SCAN", "starting_structure": "a calculated one from the Materials Project"}, "ground_state": {"method": "r²SCAN", "program": "our DFT code", "energy_above_hull_meV_per_atom": 2, "magnetic_order": "none"}, "notes_on_the_results": {"notes": ["Aligned by the mean electrostatic potential, HSE06's valence-band top lies 0.69 eV below r²SCAN's, and its conduction-band bottom 0.19 eV above r²SCAN's, whose gap is 2.00 eV with the supercell's settings. Unless it is said below, a deep level stays put while those edges move, so its depth changes by that edge's shift.", "The level (+1/0) is shallow: no deeper state of its electron was found by a search that began in PBEsol, and a hydrogen-like model with a calculated band mass of 0.36 free-electron masses binds it by roughly 0.091 eV.", "At a charge of +1, it has 4 O at 2.02 to 2.10 Å and 1 Na at 2.82 Å, where Na had 4 O at 2.30 to 2.52 Å and 1 Na at 2.74 Å.", "These energies put the crystal 2 meV per atom above its competing phases of other formulas, which is within the functional's error, so it is taken as level with them, which narrows the chemical potentials' range or fixes them.", "At a charge of −1 the extra electrons spread widely from each of the search's usual starting structures that settled in PBEsol, whose conduction band lies too low. So four distorted starting structures were relaxed again at a k-point where that band lies 0.67 eV higher. None gave a settled structure with those electrons localised in the gap. A DX centre isn't ruled out.", "O₂ is taken as no richer than at 1000 K and 1 bar, and all else is at 0 K. With the Fermi level less than 1.31 eV above the valence-band top its energy is below zero, so it would form until it had pushed the Fermi level back.", "Only the nearest neighbours are listed, so longer bonds may be left out. HSE06 often makes so wide a gap too narrow, by a few tenths of an eV or, in the widest, by over 2 eV, so levels may lie further from one edge or both than is given, and one just inside the true gap may be missed. The edges' error also passes into the formation energies of charged states, and of those with a shallow or localised carrier."], "on_the_method": {"known_error": "Twenty donors' levels were 0.15 eV from measured ones on average, but the seven deeper than 0.1 eV were 0.4 off and the worst 1.4; formation energies were 0.5 eV off for Schottky and Frenkel pairs, nearly all in halides, and a like calculation of neutral oxygen vacancies was 0.8 eV off."}}, "run_times": {"this_property": ["Our DFT code, r²SCAN single point (25 atoms, 24 k-points): 13 s on 4 vCPUs (AMD EPYC).", "Our DFT code, HSE06 single point (25 atoms, 24 k-points): 55 s on 16 vCPUs (AMD EPYC).", "Our DFT code, r²SCAN single point with band energies (25 atoms, 48 k-points, bands at 4 k-points): 16 s on 4 vCPUs (AMD EPYC).", "Our DFT code, r²SCAN DFPT Γ-point phonons, permittivity and Born charges with their ground state (25 atoms, 48 k-points, further k-points of its own for the field's response): 73 s on 16 vCPUs (AMD EPYC).", "pydefect, finite-size charge corrections, 11 runs: 2 to 4 s each on 4 vCPUs (AMD EPYC), summing to 33 s.", "Its runs, timed or not, include those on the perfect crystal, and any on an element, but not those behind its hull of competing phases."]}}